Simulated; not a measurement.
{"formula": "Ti(PO4)F", "space_group": "C2/c", "property": "effective masses", "method": {"name": "r²SCAN without spin–orbit coupling or phonons, as the bare bands' conductivity masses, averaged over each edge's carriers at 300 K", "program": "The DFT code and BoltzTraP2 26.3.1", "known_error": "We have no test on bands as narrow as its holes', whose masses depend strongly on the functional, and whose real carriers often hop as small polarons, while in our tests the electrons' masses of 12 semiconductors were 8% off HSE06's."}, "notes": ["A carrier's mass is the harmonic mean over directions.", "The distance to the next band is the least at one k-point, among the states within 0.1 eV of the edge.", "Coordinates of k are in the reciprocal axes of the conventional cell.", "The remaining notes are on the crystal's structure and ground state.", "In a wide-gap oxide of Ti, V, Nb, Ta, Mo or W, the gap in r²SCAN is typically 0 to 15% below the measured edge of absorption, by our tests."], "structure": {"cell": {"a": 7.334, "b": 7.123, "c": 7.317, "beta": 118.73}, "sites": [["Ti", "4c", 0.25, 0.25, 0], ["P", "4e", 0, 0.1286, 0.25], ["O", "8f", 0.1034, 0.2538, 0.1567], ["O", "8f", 0.1644, -0.0027, 0.9199], ["F", "4e", 0, 0.6685, 0.25]], "relaxed_in": "r²SCAN", "starting_structure": "a calculated one from the Materials Project"}, "values": {"electron_mass_mₑ": 2.9, "electron_masses_by_direction_mₑ": {"at 6° from c": 1.9, "at 6° from the normal to the bc plane": 2.2, "along b": 12}, "electron_density_of_states_mass_mₑ": 4.5, "effective_density_of_conduction_states_at_300_K_per_cm3": 2.4e+20, "conduction_bottom_at": "zone-boundary point k = (0.5, 0.5, −0.5)", "distance_to_the_next_conduction_band_eV": 0.14, "hole_mass_mₑ": 5.0, "hole_masses_by_direction_mₑ": {"at 13° from a": 3.8, "along b": 3.9, "at 13° from the normal to the ab plane": 12}, "hole_density_of_states_mass_mₑ": 6.8, "effective_density_of_valence_states_at_300_K_per_cm3": 4.4e+20, "valence_top_at": "Γ", "distance_to_the_next_valence_band_eV": 0.0}, "ground_state": {"method": "r²SCAN", "program": "dft", "energy_above_hull_meV_per_atom": 0, "magnetic_order": "none"}, "run_times": {"this_property": ["r²SCAN single point with band energies, 5 runs (14 atoms, 60 k-points): from 7 s (bands at 92 k-points) to 11 s (bands at 320 k-points) on 16 vCPUs (AMD EPYC), summing to 45 s.", "BoltzTraP2, band interpolation and Boltzmann transport (14 atoms, 10 bands, 456 irreducible k-points): 11 s on 4 vCPUs (AMD EPYC).", "Together these used 13 vCPU-minutes."]}}